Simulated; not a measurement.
{"formula": "Rb2KAgO", "space_group": "P4/mmm", "property": "band gap", "method": {"name": "HSE06, without phonons or spin–orbit coupling, but for the values that name the coupling", "program": "dft", "known_error": "In our tests on 80 compounds of Cu or Ag, HSE06 missed the measured gap by 0.35 eV on average, and was usually too narrow."}, "structure": {"cell": {"a": 5.542, "c": 5.231}, "sites": [["Rb", "2e", 0, 0.5, 0.5], ["K", "1a", 0, 0, 0], ["Ag", "1c", 0.5, 0.5, 0], ["O", "1b", 0, 0, 0.5]], "relaxed_in": "r²SCAN+rVV10", "starting_structure": "a calculated one from the Alexandria database"}, "values": {"band_gap_eV": 1.08, "gap_type": "indirect", "valence_top_at": "Γ", "conduction_bottom_at": "X", "least_direct_gap_eV": 1.16, "least_direct_gap_at": "X", "band_gap_with_spin_orbit_eV": 1.07}, "ground_state": {"method": "r²SCAN+rVV10", "program": "dft", "energy_above_hull_meV_per_atom": 112, "band_gap_eV": 0.34, "magnetic_order": "none"}, "notes_on_the_results": {"notes": ["The gap with spin–orbit coupling is HSE06's, less the 0.01 eV that the coupling takes from the gap in r²SCAN on this structure."]}, "run_times": {"this_property": ["HSE06 single point with band energies (5 atoms, 5×5×5 k-mesh, bands at 4 k-points): 12 s on 16 vCPUs (Intel Xeon).", "r²SCAN single point, 2 runs (5 atoms): 6 s (48 k-points) and 8 s (250 k-points) on 4 vCPUs (Intel Xeon).", "r²SCAN single point with band energies, 2 runs (5 atoms, 128 k-points): 10 s (bands at 99 k-points) and 11 s (bands at 23 k-points) on 4 vCPUs (Intel Xeon).", "r²SCAN+SOC single point with band energies (5 atoms, 5×5×5 k-mesh, with a search for the band edges over many further k-points): 7 s on 16 vCPUs (Intel Xeon).", "Together these used 7.4 vCPU-minutes.", "Of these, the runs added for a study of the band edges with spin–orbit coupling (methods run: r²SCAN, r²SCAN+SOC) used 4.2 vCPU-minutes.", "A calculation may also rest on runs that weren't added for it."]}}